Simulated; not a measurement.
{"formula": "NiRuZnGe", "space_group": "Pmmm", "property": "optical response and colour of a metal", "method": {"name": "r²SCAN", "program": "dft", "known_error": "In our tests on 21 metals, its reflectance near 633 nm missed the measured one by 4 percentage points in the median, but by 19 to 28 in copper, TiN and AuAl₂, and in an earlier test by 38 in VN."}, "notes": ["The spectrum is that of independent particles, without local fields or spin–orbit coupling. The free electrons' damping isn't calculated, but taken as 0.1 eV. The transitions between bands are smeared by 0.1 eV, and their lifetimes, which would smooth peaks and dips, are left out.", "A reflectance is a flat surface's at normal incidence, and the colour is that of its mirror reflection in daylight. They and ε are means over polarisations. The film is free-standing and has that mean ε, and the sunlight is AM1.5G. The sphere is far smaller than the wavelength, and a value for a range is a mean over photon energy.", "The lowest plasmon is taken as the first energy at which ε₁ rises through zero with an ε₂ under 2, or under 5 if that zero is sharp. The strongest peak of energy loss can lie far higher. Over 8 eV ε₁ often grazes zero, so the plasmon can be many eV wide, and another zero could have counted. Its energy hasn't been tested against measurement."], "structure": {"cell": {"a": 3.046, "b": 4.038, "c": 4.131}, "sites": [["Ni", "1a", 0, 0, 0], ["Ru", "1g", 0, 0.5, 0.5], ["Zn", "1f", 0.5, 0.5, 0], ["Ge", "1d", 0.5, 0, 0.5]], "relaxed_in": "r²SCAN", "starting_structure": "a calculated one from the Alexandria database"}, "values": {"unscreened_plasma_energy_of_free_electrons_eV": 4.72, "least_unscreened_plasma_energy_over_polarisations_eV": 3.94, "polarisation_of_plasmon_and_onset": "along b", "lowest_plasmon_eV": 19.64, "interband_onset_eV": null, "reflectance_percent": {"450 nm": 48, "550 nm": 53, "633 nm": 56, "650 nm": 56}, "permittivity_at_633_nm": {"ε1": -1.9, "ε2": 21}, "interband_ε2": {"0.5 eV": 22, "0.75 eV": 19, "1 eV": 23, "1.25 eV": 26, "1.5 eV": 29, "2 eV": 20, "3 eV": 11, "5 eV": 8.7}, "plasmonic_quality_−ε1/ε2_at_633_nm": 0.09, "colour_CIELAB": {"L*": 78, "a*": 0, "b*": 5, "C*": 5}, "sunlight_absorbed_by_an_opaque_piece_percent": 44, "daylight_through_a_10_nm_film_percent": 25, "width_of_hyperbolic_range_eV": 0.0, "absorption_of_a_small_sphere_in_water_um2_per_um3": {"400 to 700 nm": 18, "700 to 1350 nm": 4.9}, "mean_interband_ε2_from_800_to_2500_nm": 24}, "ground_state": {"method": "r²SCAN", "program": "dft", "energy_above_hull_meV_per_atom": 72, "magnetic_order": "none"}, "notes_on_the_results": {"notes": ["The free electrons' plasma energy is 4.72 eV (4.8 along a, 5.4 along b and 3.9 along c). The plasmon is given for light polarised along b, where the crystal conducts best. That polarisation's ε₁ first rises through zero at 2.78 eV, but with an ε₂ of 11 that is too damped to count as a plasmon. The lowest zero that is sharp, or has little loss, is the plasmon at 19.64 eV.", "Up to 8 eV, the mean ε₂ of the transitions between bands has local peaks of 30 at 1.4 eV and 13 at 5.8 eV. For light polarised along b, the ε₂ of the transitions between bands is already over 1 at 0.3 eV, the lowest energy that is looked at, so no onset is given. A clear window, in which it stays under 1 just above the plasmon, is looked for only where the plasmon lies under 5 eV.", "At 633 nm, by axis, ε is −5.9 + 25i along a, −2.8 + 20i along b and 2.9 + 19i along c. Depending on the polarisation, it reflects 62% along a, 56% along b and 50% along c, a contrast of 12 points.", "Between 0.5 and 5 eV, a small sphere of it in water absorbs with its most prominent peak at 3.44 eV, where its cross-section for each volume is 38 μm² per μm³ and ε is 0.15 + 6.7i for the polarisation that absorbs most. The sphere's plasmon needs ε₁ near −3.5 and a small ε₂.", "From 0.76 eV to 2.36 eV, ε₁ is negative for one polarisation and positive for another, and that is the widest of several such stretches. But to count as hyperbolic it has to be larger in size than ε₂ in both, and no such range is 0.05 eV wide. Within that stretch it comes nearest at 1.54 eV, where ε is 9.8 + 32i along a, −7.5 + 24i along b and −0.60 + 27i along c."]}, "run_times": {"this_property": ["r²SCAN single point with independent-particle optics (4 atoms, 1,134 k-points, 567-point k-mesh for the optics, 58 bands, k·p interpolation between the k-points): 1.9 min on 4 vCPUs (Intel Xeon)."]}}